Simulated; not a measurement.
{"formula": "Mg3Pt5", "space_group": "Pbam", "property": "plasma frequency and Fermi velocity", "method": {"name": "r²SCAN", "program": "The DFT code and BoltzTraP2 26.3.1", "known_error": "In our tests on 28 metals, its plasma frequencies missed the measured ones by 13% in the median and were mostly too high, most of all in the magnets Fe and FeSn, at 1.7 and 2.6 times the measured."}, "notes": ["BoltzTraP2 interpolated the bands from 2580 irreducible k-points. The sums over the Fermi surface are at 300 K, without spin–orbit coupling. The plasma frequency is Drude's, unscreened. All electrons are taken to have one mean free path λ, which isn't calculated. Correlations that make electrons heavier are left out."], "caution": "The crystal's structure or ground state is in some doubt; see the notes after the results.", "values": {"plasma_frequency_eV": 4.14, "rms_fermi_velocity_1e5_m_per_s": 4.6, "resistivity_times_mean_free_path_1e-16_ohm_m2": 14.6, "lowest_plasma_frequency_eV": 3.96, "highest_plasma_frequency_eV": 4.39, "resistivity_times_mean_free_path_along_best_axis_1e-16_ohm_m2": 12.6, "resistivity_times_mean_free_path_along_worst_axis_1e-16_ohm_m2": 16.7}, "structure": {"cell": {"a": 5.512, "b": 11.081, "c": 4.022}, "sites": [["Mg", "2a", 0, 0, 0], ["Mg", "4h", 0.2183, 0.365, 0.5], ["Pt", "2c", 0, 0.5, 0], ["Pt", "4g", 0.0237, 0.7534, 0], ["Pt", "4h", 0.2273, 0.1167, 0.5]], "relaxed_in": "r²SCAN", "starting_structure": "a guess, made by putting other elements into another crystal's structure, and relaxing or resizing it with learned potentials"}, "ground_state": {"method": "r²SCAN", "program": "dft", "energy_above_hull_meV_per_atom": 16, "magnetic_order": "none"}, "notes_on_the_results": {"notes": ["The plasma frequency is 4.39 eV along a, 4.05 along b and 3.96 along c, with a root mean square of 4.14. On their own k-mesh, these sums have 0.48 states per eV and atom at the Fermi level.", "The resistivity times λ is 12.6 × 10⁻¹⁶ Ω m² along a, 15.0 along c and 16.7 along b, with a harmonic mean of 14.6.", "The remaining notes are on the crystal's structure and ground state.", "Another structure of this formula, one from Alexandria in space group Cmmm, lies 15 meV per atom below the crystal."]}, "run_times": {"this_property": ["r²SCAN single point with band energies, 13 runs (16 atoms, 180 k-points): from 7 s (bands at 64 k-points) to 54 s (bands at 645 k-points) on 16 vCPUs, summing to 8.3 min.", "BoltzTraP2, band interpolation and Boltzmann transport, 5 runs (16 atoms, 9 bands): from 4 s (64 irreducible k-points) to 44 s (2,580 irreducible k-points) on 4 vCPUs (AMD EPYC), summing to 74 s.", "Together these used 2.3 vCPU-hours."]}}